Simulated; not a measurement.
{"formula": "Ba4Ge5Si2", "space_group": "P2/m", "property": "optical response and colour of a metal", "method": {"name": "r²SCAN", "program": "dft", "known_error": "In our tests on 21 metals, its reflectance near 633 nm missed the measured one by 4 percentage points in the median, but by 19 to 28 in copper, TiN and AuAl₂, and in an earlier test by 38 in VN."}, "notes": ["The spectrum is that of independent particles, without local fields or spin–orbit coupling. The free electrons' damping isn't calculated, but taken as 0.1 eV. The transitions between bands are smeared by 0.1 eV, and their lifetimes, which would smooth peaks and dips, are left out.", "A reflectance is a flat surface's at normal incidence, and the colour is that of its mirror reflection in daylight. They and ε are means over polarisations. The film is free-standing and has that mean ε, and the sunlight is AM1.5G. The sphere is far smaller than the wavelength, and a value for a range is a mean over photon energy.", "The lowest plasmon is taken as the first energy at which ε₁ rises through zero with an ε₂ under 2, or under 5 if that zero is sharp. The strongest peak of energy loss can lie far higher. Over 8 eV ε₁ often grazes zero, so the plasmon can be many eV wide, and another zero could have counted. Its energy hasn't been tested against measurement."], "structure": {"cell": {"a": 7.445, "b": 5.079, "c": 8.241, "beta": 93.54}, "sites": [["Ba", "2m", 0.2287, 0, 0.3568], ["Ba", "2m", 0.27, 0, 0.8664], ["Ge", "1b", 0, 0.5, 0], ["Ge", "2n", 0.0931, 0.5, 0.6367], ["Ge", "2n", 0.3948, 0.5, 0.1197], ["Si", "2n", 0.4213, 0.5, 0.6198]], "relaxed_in": "r²SCAN", "starting_structure": "a calculated one from the Alexandria database"}, "values": {"unscreened_plasma_energy_of_free_electrons_eV": 2.43, "least_unscreened_plasma_energy_over_polarisations_eV": 2.19, "polarisation_of_plasmon_and_onset": "in the direction in which the crystal conducts best", "lowest_plasmon_eV": 11.3, "interband_onset_eV": null, "reflectance_percent": {"450 nm": 43, "550 nm": 45, "633 nm": 43, "650 nm": 43}, "permittivity_at_633_nm": {"ε1": 2.7, "ε2": 15}, "interband_ε2": {"0.5 eV": 33, "0.75 eV": 35, "1 eV": 29, "1.25 eV": 21, "1.5 eV": 18, "2 eV": 15, "3 eV": 11, "5 eV": 7.5}, "colour_CIELAB": {"L*": 72, "a*": -1, "b*": 1, "C*": 2}, "sunlight_absorbed_by_an_opaque_piece_percent": 52, "daylight_through_a_10_nm_film_percent": 32, "width_of_hyperbolic_range_eV": 0.0, "absorption_of_a_small_sphere_in_water_um2_per_um3": {"400 to 700 nm": 15, "700 to 1350 nm": 7.6}, "mean_interband_ε2_from_800_to_2500_nm": 27}, "ground_state": {"method": "r²SCAN", "program": "dft", "energy_above_hull_meV_per_atom": 92, "magnetic_order": "none"}, "notes_on_the_results": {"notes": ["The free electrons' plasma energy is 2.43 eV (2.8 at 18° from c, 2.2 along b and 2.2 at 15° from a). The plasmon is given for light polarised in the direction in which the crystal conducts best. That polarisation's ε₁ first rises through zero at 0.51 eV, but with an ε₂ of 50 that is too damped to count as a plasmon. The lowest zero that is sharp, or has little loss, is the plasmon at 11.30 eV.", "For light polarised in the direction in which the crystal conducts best, the ε₂ of the transitions between bands is already over 1 at 0.3 eV, the lowest energy that is looked at, so no onset is given. A clear window, in which it stays under 1 just above the plasmon, is looked for only where the plasmon lies under 5 eV.", "At 633 nm, by axis, ε is −1.3 + 22i at 39° from c, 4.4 + 18i at 36° from a and 4.9 + 5.0i along b. Depending on the polarisation, the reflectance runs from 24 to 56%, a contrast of 32 points.", "The absorption of a small sphere of it in water has no strong, clear peak between 0.5 and 5 eV, but rises to 67 μm² per μm³ by 5 eV. The sphere's plasmon needs ε₁ near −3.5 and a small ε₂.", "From 0.32 eV to 5.40 eV, ε₁ is negative for one polarisation and positive for another. But to count as hyperbolic it has to be larger in size than ε₂ in both, and no such range is 0.05 eV wide. Within that stretch it comes nearest at 4.04 eV, where ε is −4.2 + 8.2i nearly perpendicular to the ab plane and 4.9 + 7.3i along b."]}, "run_times": {"this_property": ["r²SCAN single point with independent-particle optics (11 atoms, 192 k-points, 96-point k-mesh for the optics, 166 bands, k·p interpolation between the k-points): 81 s on 16 vCPUs (Intel Xeon)."]}}